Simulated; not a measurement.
{"formula": "Y2CS", "space_group": "R-3m", "property": "surface energy and band edges", "of": {"face": "(1 0 -1 4)", "termination": "Y, with CS at 0.14 Å beneath it as cut"}, "method": {"name": "r²SCAN on a slab, with HSE06 for the band edges that are marked so", "program": "dft", "known_error": "In our tests on ten faces, ionisation energies were on average 0.4 eV off in HSE06 and 0.8 in r²SCAN, and up to 1.1 and 1.7 too low (MgO), and seven faces' affinities 0.3 and 0.4 eV off on average, and up to 0.9 and 1.2; the surface energy is untested."}, "notes": ["The slab is bare and stoichiometric. A learned potential (PET-OMat) chose its cut and starting positions, from which r²SCAN relaxed it, with its middle held. A reconstruction may have been missed."], "caution": "The crystal's structure or ground state is in some doubt; see the notes after the results.", "values": {"surface_energy_J_per_m2": 0.9, "ionisation_energy_eV": 3.62, "electron_affinity_eV": 3.5, "ionisation_energy_hse06_eV": 3.86, "electron_affinity_hse06_eV": 3.43, "gap_at_face_eV": 0.12, "tensile_surface_stress_averaged_over_directions_N_per_m": 1.8, "outer_atoms_move_out_from_slab_middle_A": {"Y": -0.14}}, "structure": {"cell": {"a": 3.72, "c": 19.074}, "sites": [["Y", "6c", 0, 0, 0.263], ["C", "3a", 0, 0, 0], ["S", "3b", 0, 0, 0.5]], "relaxed_in": "r²SCAN", "starting_structure": "a calculated one from the Alexandria database", "slab": {"atoms": 32, "thickness_A": 21.4, "surface_cell": {"a": 3.72, "b": 7.67, "gamma": 90.0}}}, "ground_state": {"method": "r²SCAN", "program": "dft", "energy_above_hull_meV_per_atom": 0, "magnetic_order": "none"}, "notes_on_the_results": {"notes": ["The cut breaks 7.0 Y–C (2.53 Å) and 7.0 Y–S (2.83 Å) bonds per nm², besides 7.0 Y–Y (3.44 Å) contacts, for the two new faces together.", "The remaining notes are on the crystal's structure and ground state.", "In r²SCAN, a gap as narrow as this crystal's is often half the real one, or less."]}, "run_times": {"this_property": ["The learned potential PET-OMat, first guess at the structure, which DFT may not use (4 atoms): 8 s on 4 vCPUs (AMD EPYC).", "The learned potential PET-OMat, screening and relaxations of candidate slabs, 3 runs (at most 128 atoms): from 25 s (1 face) to 93 s (13 faces) on 16 vCPUs, summing to 2.5 min.", "r²SCAN relaxation in a fixed cell (24 atoms, 18 k-points, cell with vacuum, 5 steps): 3 s on one H100 GPU.", "r²SCAN single point (24 atoms, 32 k-points, cell with vacuum): 12 s on 16 vCPUs (AMD EPYC).", "r²SCAN single point (4 atoms, 416 k-points): 11 s on 4 vCPUs (Intel Xeon Platinum 8488C).", "r²SCAN relaxation in a fixed cell, 5 runs (cell with vacuum): from 17 s (20 atoms, 24 k-points, 5 steps) to 31 s (56 atoms, 12 k-points, 4 steps) on 16 vCPUs (AMD EPYC), summing to 1.9 min.", "r²SCAN single point, 6 runs (cell with vacuum): from 11 s (20 atoms, 40 k-points) to 35 s (56 atoms, 20 k-points) on 16 vCPUs (AMD EPYC), summing to 1.9 min.", "r²SCAN single point, 4 runs: from 14 s (20 atoms, 15 k-points, cell with vacuum) to 17 s (24 atoms, 15 k-points, cell with vacuum) on 4 vCPUs (AMD EPYC), summing to 62 s.", "r²SCAN single point with band energies, 3 runs (cell with vacuum): from 25 s (28 atoms, 40 k-points, bands at 26 k-points) to 60 s (56 atoms, 20 k-points, bands at 20 k-points) on 16 vCPUs (AMD EPYC), summing to 1.9 min.", "r²SCAN single point with band energies, 2 runs (4 atoms, bands at 1 k-point): 5 s (256 k-points) and 6 s (196 k-points) on 4 vCPUs (AMD EPYC).", "HSE06 single point with band energies, 2 runs (4 atoms, 196 k-points): 10 s (bands at 1 k-point) and 18 s (bands at 5 k-points) on 16 vCPUs.", "HSE06 single point, 3 runs (cell with vacuum): from 25 s (20 atoms, 15 k-points) to 83 s (40 atoms, 9 k-points) on 16 vCPUs (AMD EPYC), summing to 2.7 min.", "Together these used 3.2 vCPU-hours and 3 s of an H100.", "These runs were for 3 cuts of its faces together."]}}